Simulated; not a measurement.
{"formula": "Na6ZrO5", "space_group": "I4mm", "property": "refractive index and optical absorption", "method": {"name": "r²SCAN by independent particles, moved to HSE06's gap, without excitons, local fields, phonons or spin–orbit coupling", "program": "dft", "known_error": "In our tests on 54 crystals with direct gaps over 1.2 eV, it missed the refractive index measured below the gap by 3% on average, while Abbe numbers were about a quarter too high, and absorption near the edge was often only half the measured."}, "notes": ["The remaining notes are on the crystal's structure and ground state.", "The gap in r²SCAN is typically 20 to 30% too narrow, by our tests."], "values": {"refractive_index_at_long_wavelengths": 1.7, "electronic_permittivity": 2.9, "refractive_index_at_589_nm": 1.73, "refractive_index_at_589_nm_by_polarisation": {"across c": 1.74, "along c": 1.73}, "birefringence_at_long_wavelengths": 0.008, "birefringence_at_589_nm": 0.011, "abbe_number": 32, "onset_of_direct_absorption_at_1_per_μm_eV": 4.64, "onset_above_band_gap_eV": 0.52, "onset_of_direct_absorption_at_10_per_μm_eV": 5.56, "direct_absorption_at_589_nm_per_μm": 0, "efficiency_of_an_ideal_solar_cell_0.5_μm_thick_by_direct_absorption_percent": 0.0}, "structure": {"cell": {"a": 7.651, "c": 5.429}, "sites": [["Na", "4b", 0, 0.5, 0], ["Na", "8c", 0.1989, 0.1989, 0.102], ["Zr", "2a", 0, 0, 0.6555], ["O", "2a", 0, 0, 0.2897], ["O", "8d", 0.2643, 0, 0.7592]], "relaxed_in": "r²SCAN", "starting_structure": "a calculated one, made by putting other elements into a structure from the Materials Project or the Crystallography Open Database and relaxing it with the learned potential PET-OMat"}, "ground_state": {"method": "r²SCAN", "program": "dft", "energy_above_hull_meV_per_atom": 13, "magnetic_order": "none"}, "notes_on_the_results": {"notes": ["Every transition is moved up by 0.91 eV, which makes the least direct gap 4.12 eV, as in HSE06. That is also its band gap.", "The transition across r²SCAN's least direct gap, at Γ, is forbidden or nearly so: its Kane energy 2|p|²/m is under 0.01 eV. The first transition at that point whose mean Kane energy is 1 eV or more lies 0.51 eV higher.", "Direct absorption that is under 1 per μm, but can still matter in a thick piece, begins at the least direct gap of 4.12 eV.", "Some polarisation reaches 1 per μm at 4.63 eV, and at 5.26 eV all of them do, a spread of 0.63 eV. By axis, it is first reached at 4.63 eV across c and 5.26 eV along c.", "Up to 11 eV, the mean ε₂, smoothed by 0.1 eV, has peaks of 3.4 at 7.2 eV, 5.8 at 7.9 eV and 4.1 at 8.4 eV.", "The onsets share the error of HSE06's gap. In our tests on crystals other than halides to which it gave 4 to 6 eV, HSE06 missed 14 measured band gaps by 0.4 eV on average, nearly always too narrow, and 28 edges of absorption by as much, either way."]}, "run_times": {"this_property": ["HSE06 single point with band energies (12 atoms, 45 k-points, bands at 4 k-points): 14 s on 16 vCPUs (Intel Xeon).", "r²SCAN single point with independent-particle optics (12 atoms, 96 k-points, 48-point k-mesh for the optics, 89 bands, k·p interpolation between the k-points): 46 s on 4 vCPUs (Intel Xeon).", "r²SCAN single point with independent-particle optics (12 atoms, 96 k-points, 1 k-point for the optics, 25 empty bands): 21 s on 4 vCPUs (Intel Xeon).", "Together these used 8.2 vCPU-minutes."]}}